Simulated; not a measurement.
{"formula": "MnTcO4F", "space_group": "C2/m", "property": "Bader charges", "method": {"name": "r²SCAN+U (U = 1.7 eV on Mn), with Bader's analysis of the density", "program": "our DFT code", "known_error": "In our tests on over 100 crystals, our DFT code's and VASP's mean charges of an element differed by 0.01 e in the median, and by about 0.3 e at most, in perchlorates, where our DFT code's match a calculation with all the electrons."}, "notes": ["A Bader charge is not an oxidation state: in a salt it's usually smaller, and in an alloy it also counts how the atoms share the space.", "Our own script averages the atoms' charges, and gives any maximum of the density on a bond between two like atoms of a non-metal or metalloid to those atoms.", "The remaining notes are on the crystal's structure and ground state.", "In our tests on oxides, the gap in r²SCAN with a U missed measured ones by 0.5 eV on average, and was about as often too wide as too narrow.", "r²SCAN+U can choose the wrong magnetic order, or give one to a crystal that really has none."], "values": {"mean_charges_e": {"Mn": 1.7, "Tc": 2.62, "O": -0.88, "F": -0.79}, "mean_basin_volumes_Å3": {"Mn": 9.7, "Tc": 11.5, "O": 17.5, "F": 16.9}}, "structure": {"cell": {"a": 8.792, "b": 7.122, "c": 8.083, "beta": 116.47}, "sites": [["Mn", "4i", 0.1683, 0, 0.1804], ["Tc", "4i", 0.3592, 0, 0.7007], ["O", "4i", 0.2166, 0, 0.47], ["O", "4i", 0.4376, 0, 0.2793], ["O", "8j", 0.1694, 0.3032, 0.1949], ["F", "4i", 0.0871, 0, 0.9033]], "relaxed_in": "r²SCAN+U (U = 1.7 eV on Mn)", "starting_structure": "a calculated one from the Alexandria database"}, "ground_state": {"method": "r²SCAN+U", "program": "our DFT code", "energy_above_hull_meV_per_atom": 37, "magnetic_order": "antiferromagnetic"}, "notes_on_the_results": {"notes": ["The basins leave out 4% of the cell, where the density is under 0.001 electrons per bohr³."]}, "run_times": {"this_property": ["Our DFT code, r²SCAN+U single point with Bader charges (28 atoms, 90 k-points, spin-polarised): 77 s on 16 vCPUs (Intel Xeon)."]}}